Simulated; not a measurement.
{"formula": "TlCuMnTe2", "space_group": "I-4m2", "property": "band gap", "method": {"name": "HSE06, without phonons or spin–orbit coupling", "program": "dft", "known_error": "In our tests on 44 magnetic insulators of 3d metals, HSE06 missed the measured gap, mostly an edge of absorption, by 0.7 eV on average, and was usually too wide."}, "notes": ["Whether the gap is direct is judged in the zone of the magnetic cell, which is twice as large as the crystal's primitive cell and folds its bands.", "Spin–orbit coupling, which is left out, may narrow this gap.", "In our tests on 202 insulators with thallium, it took 0.15 eV off the gap in the median, and up to 1.0.", "HSE06 can hold up moments and open a false gap in a compound that is really a metal, as many with one d electron or a mixed valence are.", "HSE06 with spin–orbit coupling isn't set up here for magnets.", "The remaining notes are on the crystal's structure and ground state.", "The ground state's two gaps alone don't show whether spin–orbit coupling has inverted the bands.", "r²SCAN+rVV10 can choose the wrong magnetic order, or give one to a crystal that really has none."], "values": {"band_gap_eV": 1.07, "gap_type": "indirect", "least_direct_gap_eV": 1.26, "band_gap_with_spin_orbit_eV": null}, "structure": {"cell": {"a": 4.2, "c": 14.851}, "sites": [["Tl", "2a", 0, 0, 0], ["Cu", "2c", 0, 0.5, 0.25], ["Mn", "2d", 0, 0.5, 0.75], ["Te", "4e", 0, 0, 0.3624]], "relaxed_in": "r²SCAN+rVV10", "starting_structure": "a calculated one, made by putting other elements into a structure from the Materials Project or the Crystallography Open Database and relaxing it with the learned potential PET-OMat"}, "ground_state": {"method": "r²SCAN+rVV10", "program": "dft", "energy_above_hull_meV_per_atom": 0, "band_gap_eV": 0.57, "band_gap_with_spin_orbit_eV": 0.4, "magnetic_order": "antiferromagnetic"}, "run_times": {"this_property": ["HSE06 single point with band energies (10 atoms, 36 k-points, bands at 5 k-points, spin-polarised): 89 s on 16 vCPUs (Intel Xeon).", "PBEsol+U single point (10 atoms, 15 k-points, spin-polarised): 14 s on 4 vCPUs (Intel Xeon).", "HSE06 single point (10 atoms, 36 k-points, spin-polarised): 41 s on 16 vCPUs (Intel Xeon).", "Together these used 36 vCPU-minutes."]}}